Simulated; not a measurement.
{"formula": "Ag2MoI4O14", "space_group": "C2/c", "property": "an insulator's quasiparticle gap, as photoemission measures it", "method": {"name": "G₀W₀, starting from the crystal as relaxed in r²SCAN", "program": "dft", "settings": {"start": "PBE"}, "as_run": ["G₀W₀ from PBE, by the DFT code, on the structure that r²SCAN relaxed in the DFT code, with the screening's full dependence on frequency and without spin–orbit coupling or phonons."], "by_quantity": ["band gap, least direct gap: G₀W₀ from PBE"], "in_general": "One step of many-body perturbation theory corrects a starting functional's band edges for screened exchange and correlation. Excitons, phonons and spin–orbit coupling, which usually lower absorption edges, are left out. Started from r²SCAN it averaged 0.1 eV above 24 simple solids' measured gaps, and started from HSE06 0.3, scattering by 0.2. Those tests extrapolated the basis, where this calculation takes the DFT code's correction for it, and their errors needn't hold where compact d or f levels form a band edge. The DFT code calculates the quasiparticle levels. Our own scripts extrapolate them in k-points, apply the DFT code's correction for the incomplete basis, interpolate the corrections onto the crystal's denser bands, and for heavy atoms may estimate spin–orbit coupling from its effect in r²SCAN.", "caveats": ["One step of GW depends on its start. From PBE it usually leaves gaps too narrow, most with shallow filled d levels, or where it more than doubles PBE's gap."]}, "notes": ["G₀W₀ from PBE, by the DFT code, on the structure that r²SCAN relaxed in the DFT code, with the screening's full dependence on frequency and without spin–orbit coupling or phonons."], "caution": "Some of these results are doubtful; see the notes after them.", "values": {"band_gap_by_G₀W₀_from_PBE_in_eV": 3.88, "least_direct_gap_by_G₀W₀_from_PBE_in_eV": 4.0, "excess_of_the_least_direct_gap_over_the_band_gap_by_G₀W₀_from_PBE_in_eV": 0.13}, "structure": {"cell": {"a": 12.571, "b": 5.702, "c": 17.516, "beta": 99.07}, "sites": [["Ag", "8f", 0.1747, -0.0014, 0.4615], ["Mo", "4e", 0, 0.9264, 0.25], ["I", "8f", 0.0435, 0.4134, 0.5886], ["I", "8f", 0.2125, 0.5048, 0.8265], ["O", "8f", 0.0128, 0.151, 0.8592], ["O", "8f", 0.0493, 0.3062, 0.9976], ["O", "8f", 0.1093, 0.1107, 0.2552], ["O", "8f", 0.1146, 0.3707, 0.7491], ["O", "8f", 0.1224, 0.3899, 0.3907], ["O", "8f", 0.1619, 0.2553, 0.5681], ["O", "8f", 0.2362, 0.2547, 0.1213]], "relaxed_in": "r²SCAN", "starting_structure": "a measured one from the Crystallography Open Database"}, "notes_on_the_results": {"notes": ["Band gap by G₀W₀: 3.88 eV, indirect, from the zone-boundary point k = (1, 0, 0) to the zone-boundary point k = (0.5, 0.5, 0). The least direct gap is 4.00 eV, at a point near k = (0.07, 0.46, −0.01). Here k is in the reciprocal axes of the conventional cell.", "In PBE, G₀W₀'s two edge states lie 1.91 eV apart. With bare exact exchange in place of PBE's exchange and correlation they would lie 12.3 eV apart, so screening takes back 8.4 eV. The quasiparticles' weights Z are 0.73 at the top and 0.76 at the bottom.", "Convergence: 12 k-points, with the screening and the empty bands cut off at 100 eV, give an unconverged 3.63 eV between the final edge states. Extrapolating the mesh, from 5 and 12 points, changes that by 0.00 eV. The DFT code's own correction for the incomplete basis, taken from two further runs on that finer mesh, one without it and one with it and with the program's own choice of bands and screening cutoff, changes those states' separation by +0.25 eV. The numerical error is about ±0.25 eV, mostly from the basis. That error's share from the basis isn't measured for this crystal, but is taken as 40% of the correction, and at least 0.25 eV.", "The compact d levels of Ag converge very slowly with the basis in GW, so where they form a band edge, the gap rests on the DFT code's correction for that basis, and may be off by a few tenths of an eV. Spin–orbit coupling narrows r²SCAN's gap by 0.06 eV."], "on_the_method": {"caveats": ["The compact d levels of Ag converge very slowly with the basis in GW, so where they form a band edge, the gap rests on the DFT code's correction for that basis, and may be off by a few tenths of an eV.", "The numerical error is about ±0.25 eV, mostly from the basis. That error's share from the basis isn't measured for this crystal, but is taken as 40% of the correction, and at least 0.25 eV."], "uncertainty_of_the_calculation": {"band gap": "0.25 eV"}}}, "run_times": {"this_calculation": ["G₀W₀@PBE quasiparticle energies with their ground state (42 atoms, 5 k-points, 1,612 bands, 100 eV screening cutoff): 5.2 min on 16 vCPUs (AMD EPYC).", "G₀W₀@PBE quasiparticle energies with their ground state (42 atoms, 12 k-points, 1,612 bands, 100 eV screening cutoff): 32 min on 60 vCPUs (AMD EPYC).", "G₀W₀@PBE quasiparticle energies without the basis correction, with their ground state (42 atoms, 12 k-points, 1,612 bands, 100 eV screening cutoff): 3.7 min on 16 vCPUs (Intel Xeon).", "G₀W₀@PBE quasiparticle energies with the basis correction, with their ground state (42 atoms, 12 k-points, 1,024 bands, 100 eV screening cutoff): 2.0 min on 16 vCPUs (Intel Xeon).", "r²SCAN single point with band energies, 2 runs (42 atoms, 15 k-points, bands at 3 k-points): 6 s each on 16 vCPUs (AMD EPYC).", "r²SCAN+SOC single point with band energies (42 atoms, 15 k-points, with a search for the band edges over many further k-points): 41 s on 16 vCPUs (AMD EPYC).", "Together these used 35 vCPU-hours."]}}